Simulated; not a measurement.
{"material": "amorphous Si₉₅Sc₅ oxide", "family": "silicate, aluminate and oxynitride glasses", "design": {"Al": 0, "Mg": 0, "Sr": 0, "La": 0, "Y": 0, "Sc": 5, "Ta": 0, "Ti": 0, "nitrogen": 0}, "nominal_atomic_percent": {"Si": 31.93, "Sc": 1.68, "O": 66.39}, "method": "A learned potential (a NEP fitted to r²SCAN) cooled 16 melts of about 400 atoms from 4160 K at 7 K/ps in LAMMPS. Anions were kept from pairing in the melts, and any percentage of N in the name is of the anions. The densities and neighbours are the potential's, at 300 K, over the 16 that stayed amorphous. The mean coordination counts the anions around a cation, which lie within 2.75 Å of Sc and 2.1 Å of Si. The neighbours are counted in the same way. The rest are means over small cells, which the potential quenched faster. r²SCAN in the DFT code relaxed the atoms without spin, in a cell whose volume the potential had set, and HSE06 was run on the result. A gap lies between a cell's highest filled and lowest empty levels at Γ, so tail and defect states count. The formation energy is from the elements' crystals and O₂ and N₂ molecules, with no correction. The quench is many orders of magnitude faster than any real melt's, and the glass has no hydrogen or pores, so a deposited film may be denser or lighter. This composition may crystallise or unmix when it is really melted.", "check_against_measurements": {"summary": "This method's density was compared with 56 measurements on bulk silicate, aluminate and oxynitride glasses, of which 23 were new after the potential's last refit. It was 4% low on average and 11% low at worst, in the only glass with Ta, and a change between two glasses was off by 3.7% (root mean square). Only one glass had Ti, and every one with nitrogen also had Mg, Sr, Sc, Y or La. The number density is the same quantity over the known mean mass, so it has the same errors. No deposited film was compared, and nor was any gap, formation energy or coordination number.", "properties": {"density": {"bar": "met", "least_change_taken_as_resolved": "8%"}, "number density": {"bar": "met", "least_change_taken_as_resolved": "8%"}}}, "density_g_per_cm3": {"mean": 2.204, "standard_error": 0.013}, "atoms_per_nm3": {"mean": 65.234, "standard_error": 0.38}, "mean_coordination": {"mean": 4.039, "standard_error": 0.006}, "formation_energy_ev_per_atom": {"mean": -2.955, "standard_error": 0.009}, "r2scan_gap_ev": {"mean": 4.696, "standard_error": 0.216}, "hse06_gap_ev": {"mean": 6.037, "standard_error": 0.21}, "each_glass_density_g_per_cm3": [2.241, 2.188, 2.092, 2.275, 2.219, 2.184, 2.257, 2.205, 2.211, 2.217, 2.112, 2.255, 2.162, 2.188, 2.195, 2.263], "neighbours": {"Sc": {"O": {"number": 4.796, "distance_angstrom": 2.119}}, "Si": {"O": {"number": 4.0, "distance_angstrom": 1.624}}}, "small_cells": {"asked": 6, "relaxed": 6, "with_hse06": 6, "whose_relaxation_ended_early": 0, "with_crystalline_order": 0}, "run_times": ["a learned potential's quench at 7 K/ps in LAMMPS, 4 melts to a run, 4 runs (399 to 401 atoms): 3,513 to 3,646 s each on 4 vCPUs (AMD EPYC).", "a learned potential's quench of 6 small cells in LAMMPS (80 atoms): 211 s on 4 vCPUs (AMD EPYC).", "r²SCAN relaxation, 6 runs (80 atoms): 40 to 114 s each on 16 vCPUs (AMD EPYC, Intel Xeon).", "r²SCAN single point, 6 runs (80 atoms): 6 to 16 s each on 16 vCPUs (Intel Xeon).", "HSE06 single point, 6 runs (80 atoms): 14 to 35 s each on 16 vCPUs (Intel Xeon)."]}